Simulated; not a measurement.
{"material": "LuMo6Se8", "space_group": "R-3 (148)", "method": "Plane-wave PAW DFT in our DFT code, on a perfect, fully ordered crystal, which may really be disordered, or stable only at another pressure or temperature. The main method, r²SCAN, relaxed it at 0 K within its space group, and searched its primitive cell for a lower electronic or magnetic state. Its Fermi surface is in r²SCAN, PBEsol, LAK (the meta-GGA of Lebeda, Aschebrock and Kümmel), HSE06 and r²SCAN with spin–orbit coupling, all from that structure and any moments, with no further search. Spin–orbit coupling is left out unless it's named. The interpolated bands were cut into sheets at a row of energies, for a thermal mean at 295 K, and Chambers's formula was summed over the electrons' semiclassical orbits on them, without magnetic breakdown. Except in any section on phonons, the scattering isn't calculated. Every state is assumed to have either the same mean free path λ or the same relaxation time, whose size then cancels from the weak-field Hall coefficient. The Hall tensors for assumed scattering in r²SCAN, PBEsol, LAK, HSE06 and r²SCAN with spin–orbit coupling, at 295 K, and any bands' parts of them, come instead from further runs, in which our own code summed the weak-field limit of Chambers's formula over the sheets' triangles, with no orbits. Those sheets were cut at the usual accuracy.", "definitions": "The Hall tensor R is that of E = (R B) × J, and is negative for electrons. Its mean is a third of its trace. The Hall density is 1/|eR|, from that mean, and counts the carriers only for a single round pocket. ρλ is the resistivity times an equal path, and its mean is that of the mean conductivity. The Hall mobility is the size of the mean R over the mean resistivity, so in an anisotropic metal it mixes directions. It's left out where the anisotropy is extreme, or puts it above the mobility for every choice of axes. The ballistic conductance is per area of the named plane. x lies along a, y in the plane of a and b, and z at right angles to both.", "tests": "Our tests, as shares of a Hall tensor's largest component (or of 0.5e-10 m³/C, if that is more), for assumed scattering: in the main method, finer meshes and sheets moved about 4,000 metals' tensors at 0 K by a median 0.3%, about one in 100 by over 10%, and the worst by 56%. Our own sum over the triangles stands in for the orbits where the usual sheets failed, where ρλ differs over tenfold between directions, or where the tensors at 0 and 295 K lie very far apart. In PBEsol, VASP with BoltzTraP2 repeated 131 cells of up to 8 atoms within a median 2.5% for equal paths and 5% for equal times, though a tenth were over about 20% off, and the worst 73%. The finer settings moved the mean transverse magnetoresistance at 100 T nm by a median 0.3% of itself and up to 20%, where it's over 0.001%. HSE06's k-mesh is twice as coarse as the others', and neither it nor the phonons' meshes were tested.", "lab_check": "Our Hall coefficients missed their lab check, which was fixed beforehand for equal paths. In 15 nonmagnetic compounds at room temperature, two of them silicides and none an aluminide, the main method's differed from the measured ones by a median 59%, with one sign wrong, and 5 of 14 elements' signs were wrong too. For equal times the compounds' differed by 57%, with no sign wrong. With the phonons' own scattering they differed by 39%, with no sign wrong, in the 14 that gave a value. Most of the measurements are of films or were read off figures, and three doubtful ones were left out. Other studies of three of our worst misses, which we looked for only afterwards, differ from those used by up to tenfold and lie nearer to ours, so these figures may overstate our errors up to twofold.", "series": ["Crystals in R-3 with 6 Mo, 2+6 Se and 1 X in the primitive cell: Hall coefficients"], "doubts": ["Some of these results are doubtful; see the notes after them."], "with_the_phonons'_scattering": "Its phonons weren't calculated, so its stability is unchecked too.", "Hall_coefficient_at_295_K_for_assumed_scattering_1e-10_m3_C": {"r²SCAN": {"equal_mean_free_paths": {"field along a": 9.8, "field along c": -20.5, "mean": -0.292}, "equal_relaxation_times": {"field along a": 13.3, "field along c": -9.31, "mean": 5.78}}, "PBEsol": {"equal_mean_free_paths": {"field along a": 8.36, "field along c": -3.16, "mean": 4.52}, "equal_relaxation_times": {"field along a": 12.1, "field along c": 14.2, "mean": 12.8}}, "LAK": {"equal_mean_free_paths": {"field along a": 10.8, "field along c": -28.3, "mean": -2.23}, "equal_relaxation_times": {"field along a": 13.6, "field along c": -21.9, "mean": 1.77}}, "HSE06": {"equal_mean_free_paths": {"field along a": 9.5, "field along c": -30.7, "mean": -3.91}, "equal_relaxation_times": {"field along a": 13.6, "field along c": -31.9, "mean": -1.58}}, "r²SCAN with spin–orbit coupling": {"equal_mean_free_paths": {"field along a": 9.62, "field along c": -20.4, "mean": -0.376}, "equal_relaxation_times": {"field along a": 13.4, "field along c": -17.8, "mean": 2.97}}}, "its_mean_for_equal_paths": {"sign": "The methods disagree on its sign.", "range_across_methods_1e-10_m3_C": 8.43, "as_percent_of_their_mean_size": 370.0, "equal_times_give_the_opposite_sign_in": ["r²SCAN", "LAK", "r²SCAN with spin–orbit coupling"]}, "from_that_mean": {"PBEsol": {"sign": "as of holes", "Hall_density_1e22_per_cm3": 1.38, "Hall_density_per_atom": 0.281, "Hall_mobility_for_each_nm_of_path_cm2_V_s": 0.895}, "HSE06": {"sign": "as of electrons", "Hall_density_1e22_per_cm3": 1.6, "Hall_density_per_atom": 0.325, "Hall_mobility_for_each_nm_of_path_cm2_V_s": 0.77}}, "by_band_in_r²SCAN_for_equal_paths": {"about": "The bands near the Fermi level, upwards in energy, but for those with next to no part. Two that a screw axis sticks together on a face of the zone count as one.", "bands": [{"percent_of_the_conductivity": 1.2, "part_of_the_mean_Hall_coefficient_1e-10_m3_C": 7.44}, {"percent_of_the_conductivity": 98.8, "part_of_the_mean_Hall_coefficient_1e-10_m3_C": -7.73}]}, "magnetoresistance": {"about": "The rise of the resistivity in a field, in % and to no finer than 0.001, for equal paths. It depends only on the field times the path. A mean is over fields and currents along x, y and z. These values have no lab check.", "transverse_mean": {"r²SCAN": {"100 T nm": 1.6, "1000 T nm": 41.0}, "PBEsol": {"100 T nm": 1.8, "1000 T nm": 45.0}, "LAK": {"100 T nm": 1.5, "1000 T nm": 40.0}, "HSE06": {"100 T nm": 1.4, "1000 T nm": 41.0}, "r²SCAN with spin–orbit coupling": {"100 T nm": 1.0, "1000 T nm": 36.0}}, "longitudinal_mean": {"r²SCAN": {"100 T nm": 0.74, "1000 T nm": 26.0}, "PBEsol": {"100 T nm": 0.8, "1000 T nm": 28.0}, "LAK": {"100 T nm": 0.71, "1000 T nm": 26.0}, "HSE06": {"100 T nm": 0.67, "1000 T nm": 26.0}, "r²SCAN with spin–orbit coupling": {"100 T nm": 0.64, "1000 T nm": 25.0}}, "in_r²SCAN_at_100_T_nm": {"field along x": {"current along x": 1.1, "current along y": 2.4, "current along z": 0.3}, "field along y": {"current along x": 2.4, "current along y": 1.1, "current along z": 0.3}, "field along z": {"current along x": 2.1, "current along y": 2.1, "current along z": 0.047}}}, "Fermi_surface": {"r²SCAN": {"rho_lambda_1e-16_ohm_m2": {"along a": 110.0, "along c": 25.1, "mean": 51.6}, "mean_speed_1e5_m_s": 1.64, "ballistic_conductance_1e15_S_m2": {"(0001)": 0.231, "(10-10)": 0.0916, "(11-20)": 0.0929, "(10-11)": 0.15}}, "PBEsol": {"rho_lambda_1e-16_ohm_m2": {"along a": 101.0, "along c": 25.3, "mean": 50.5}, "mean_speed_1e5_m_s": 1.75, "ballistic_conductance_1e15_S_m2": {"(0001)": 0.232, "(10-10)": 0.0982, "(11-20)": 0.0989, "(10-11)": 0.151}}, "LAK": {"rho_lambda_1e-16_ohm_m2": {"along a": 111.0, "along c": 25.3, "mean": 52.2}, "mean_speed_1e5_m_s": 1.55, "ballistic_conductance_1e15_S_m2": {"(0001)": 0.228, "(10-10)": 0.0903, "(11-20)": 0.0916, "(10-11)": 0.149}}, "HSE06": {"rho_lambda_1e-16_ohm_m2": {"along a": 98.3, "along c": 25.8, "mean": 50.8}, "mean_speed_1e5_m_s": 1.74, "ballistic_conductance_1e15_S_m2": {"(0001)": 0.228, "(10-10)": 0.0989, "(11-20)": 0.1, "(10-11)": 0.151}}, "r²SCAN with spin–orbit coupling": {"rho_lambda_1e-16_ohm_m2": {"along a": 120.0, "along c": 25.0, "mean": 53.0}, "mean_speed_1e5_m_s": 1.59, "ballistic_conductance_1e15_S_m2": {"(0001)": 0.229, "(10-10)": 0.0864, "(11-20)": 0.0874, "(10-11)": 0.146}}}, "at_0_K": {"Hall_coefficient_1e-10_m3_C": {"r²SCAN": {"equal_mean_free_paths": {"field along a": 14.1, "field along c": -48.9, "mean": -6.87}, "equal_relaxation_times": {"field along a": 14.1, "field along c": -49.3, "mean": -7.03}}, "PBEsol": {"equal_mean_free_paths": {"field along a": 13.1, "field along c": -7.06, "mean": 6.35}, "equal_relaxation_times": {"field along a": 12.9, "field along c": 15.8, "mean": 13.9}}, "LAK": {"equal_mean_free_paths": {"field along a": 14.3, "field along c": -90.4, "mean": -20.6}, "equal_relaxation_times": {"field along a": 14.4, "field along c": -126.0, "mean": -32.4}}, "HSE06": {"equal_mean_free_paths": {"field along a": 13.3, "field along c": -69.5, "mean": -14.3}, "equal_relaxation_times": {"field along a": 14.2, "field along c": -94.0, "mean": -21.9}}, "r²SCAN with spin–orbit coupling": {"equal_mean_free_paths": {"field along a": 13.6, "field along c": -36.6, "mean": -3.11}, "equal_relaxation_times": {"field along a": 13.9, "field along c": -32.4, "mean": -1.53}}}, "largest_change_of_a_component_with_finer_meshes_and_sheets_in_r²SCAN": {"equal_mean_free_paths": {"1e-10_m3_C": 0.2, "percent_of_the_largest_component": 0.4}, "equal_relaxation_times": {"1e-10_m3_C": 0.24, "percent_of_the_largest_component": 0.5}}}, "copper_calculated_likewise": {"Hall_coefficient_at_295_K_1e-10_m3_C": {"with_the_phonons'_scattering": {"r²SCAN": -0.399, "PBEsol": -0.389, "RPBE": -0.477}, "equal_mean_free_paths": {"r²SCAN": -0.357, "PBEsol": -0.358, "LAK": -0.35, "HSE06": -0.375}, "equal_relaxation_times": {"r²SCAN": -0.452, "PBEsol": -0.453, "LAK": -0.444, "HSE06": -0.472}}, "transverse_magnetoresistance_at_100_T_nm_percent": {"r²SCAN": 0.027, "PBEsol": 0.027, "LAK": 0.027, "HSE06": 0.028}}, "structure_in_r²SCAN": {"conventional_cell": {"lengths_A": [9.4991, 9.4991, 11.7279], "angles_deg": [90.0, 90.0, 120.0]}, "primitive_vectors_A": [[4.7495, 2.7421, 3.9093], [-4.7495, 2.7421, 3.9093], [0.0, -5.4843, 3.9093]], "fractional_sites": [["Lu", 0.0, 0.0, 0.0], ["Mo", 0.4238, 0.5571, 0.2356], ["Mo", 0.2356, 0.4238, 0.5571], ["Mo", 0.5571, 0.2356, 0.4238], ["Mo", 0.5762, 0.4429, 0.7644], ["Mo", 0.7644, 0.5762, 0.4429], ["Mo", 0.4429, 0.7644, 0.5762], ["Se", 0.2345, 0.2345, 0.2345], ["Se", 0.7655, 0.7655, 0.7655], ["Se", 0.7548, 0.3668, 0.1226], ["Se", 0.1226, 0.7548, 0.3668], ["Se", 0.3668, 0.1226, 0.7548], ["Se", 0.2452, 0.6332, 0.8774], ["Se", 0.8774, 0.2452, 0.6332], ["Se", 0.6332, 0.8774, 0.2452]]}, "notes_on_the_results": {"doubts": ["The mean Hall coefficient's sign depends on the scattering: r²SCAN's for equal paths is the opposite of that for equal times, and so may be wrong.", "In r²SCAN its bands' parts of the mean Hall coefficient for equal paths nearly cancel, so unequal scattering could change even its sign.", "In r²SCAN its ρλ differs 4.4-fold between directions, so a polycrystal's Hall coefficient can lie far from this mean.", "In PBEsol the Hall tensor's terms change sharply with energy, which our row of energies may not resolve, so at 295 K it may be 10% off or more."]}, "run_times": ["r²SCAN relaxation of the crystal, with a search for lower electronic states, in our DFT code (15 atoms): 465 s on 32 vCPUs (Intel Xeon).", "r²SCAN Fermi sheets at 295 K, with their orbits in a magnetic field, in our DFT code (15 atoms): 143 s on 16 vCPUs (Intel Xeon).", "r²SCAN Fermi sheets at 0 K, with their orbits in a magnetic field, in our DFT code, 2 runs (15 atoms): 71 to 208 s each on 16 vCPUs (Intel Xeon).", "PBEsol Fermi sheets at 295 K, with their orbits in a magnetic field, in our DFT code (15 atoms): 108 s on 16 vCPUs (Intel Xeon).", "PBEsol Fermi sheets at 0 K, with their orbits in a magnetic field, in our DFT code (15 atoms): 34 s on 16 vCPUs (AMD EPYC).", "LAK Fermi sheets at 295 K, with their orbits in a magnetic field, in our DFT code (15 atoms): 150 s on 16 vCPUs (Intel Xeon).", "LAK Fermi sheets at 0 K, with their orbits in a magnetic field, in our DFT code (15 atoms): 73 s on 16 vCPUs (Intel Xeon).", "HSE06 Fermi sheets at 295 K, with their orbits in a magnetic field, in our DFT code (15 atoms): 154 s on 16 vCPUs (Intel Xeon).", "HSE06 Fermi sheets at 0 K, with their orbits in a magnetic field, in our DFT code (15 atoms): 107 s on 16 vCPUs (Intel Xeon).", "r²SCAN with spin–orbit coupling Fermi sheets at 295 K, with their orbits in a magnetic field, in our DFT code (15 atoms): 254 s on 16 vCPUs (Intel Xeon).", "r²SCAN with spin–orbit coupling Fermi sheets at 0 K, with their orbits in a magnetic field, in our DFT code (15 atoms): 273 s on 16 vCPUs (Intel Xeon).", "r²SCAN Fermi sheets at 295 K, for the sum over their triangles, in our DFT code (15 atoms): 202 s on 16 vCPUs (Intel Xeon).", "PBEsol Fermi sheets at 295 K, for the sum over their triangles, in our DFT code (15 atoms): 89 s on 16 vCPUs (AMD EPYC).", "LAK Fermi sheets at 295 K, for the sum over their triangles, in our DFT code (15 atoms): 181 s on 16 vCPUs (AMD EPYC).", "HSE06 Fermi sheets at 295 K, for the sum over their triangles, in our DFT code (15 atoms): 769 s on 16 vCPUs (Intel Xeon).", "r²SCAN with spin–orbit coupling Fermi sheets at 295 K, for the sum over their triangles, in our DFT code (15 atoms): 648 s on 16 vCPUs (Intel Xeon)."]}